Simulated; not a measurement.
{"formula": "Sr2Ag2USe5", "space_group": "C2/m", "property": "altermagnetism and spin splitting", "method": {"name": "r²SCAN+rVV10", "program": "dft", "known_error": "Its classing of a given order agreed with a second analysis for all 137 antiferromagnets in our tests, so it is as sure as the calculated order and structure."}, "notes": ["These values belong to the calculated collinear order, which may well not be the real one, and another order would have others.", "The values leave out spin–orbit coupling.", "The remaining notes are on the crystal's structure and ground state.", "A partly filled 5f shell has several states in r²SCAN, and a calculation can end in one that is up to 0.1 eV per atom above the lowest, with another gap and another ranking of the magnetic orders.", "The moments on uranium are the spins alone, without the orbital moment, which opposes the spin and is usually as large or larger. The real moments on uranium, and their order, may be quite different, or they may vanish.", "r²SCAN puts the filled 5f levels of uranium too high and the empty ones too low, so the real gap may be much wider than r²SCAN's.", "With spin–orbit coupling a gap in r²SCAN+rVV10 is usually too narrow, so it needn't be nearer the real one than the gap without.", "r²SCAN+rVV10 can choose the wrong magnetic order, or give one to a crystal that really has none."], "caution": "The crystal's structure or ground state is in some doubt; see the notes after the results.", "structure": {"cell": {"a": 14.037, "b": 4.216, "c": 10.279, "beta": 120.4}, "sites": [["Ag", "4i", 0.4145, 0, 0.6752], ["Sr", "4i", 0.1602, 0, 0.7281], ["U", "2a", 0, 0, 0], ["Se", "2d", 0, 0.5, 0.5], ["Se", "4i", 0.1826, 0, 0.2927], ["Se", "4i", 0.3851, 0, 0.062]], "relaxed_in": "r²SCAN+rVV10", "starting_structure": "a calculated one, made by putting other elements into a structure from the Materials Project or the Crystallography Open Database and relaxing it with the learned potential PET-OMat"}, "values": {"is_altermagnet": false, "largest_spin_moment_within_a_sphere_μB": 2.04}, "ground_state": {"method": "r²SCAN+rVV10", "program": "dft", "energy_above_hull_meV_per_atom": 8, "magnetic_order": "antiferromagnetic", "kind_of_order_is_decided_in_this_method": false}, "notes_on_the_results": {"notes": ["In the calculated order, spins are parallel out to 8.43 Å, and opposed in all of the U–U pairs at 9.29 Å and in none at 9.45 Å. The real crystal's pattern can be another.", "It isn't an altermagnet, since a translation takes one spin's atoms to the other's, which makes the two spins' bands the same at every k-point. None of the orders that were searched is one.", "The remaining notes are on the crystal's structure and ground state.", "The magnetic order is undecided, since the lowest states are too close to rank with confidence.", "The gap depends on the order: in r²SCAN+rVV10 and on the same k-points, another state, with a net moment of 2.0 μB per formula unit, has a gap that is 0.06 eV narrower.", "The ground state's band edges weren't searched for again with spin–orbit coupling, so its gap with that may be too wide."]}}